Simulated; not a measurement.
{"formula": "ZrSi2", "space_group": "Cmcm", "property": "a calculation that gave no result", "of": "relaxed structure and ground state", "method": {"name": "AM05", "program": "VASP 6.6.1", "in_general": "The crystal is relaxed with density functional theory in VASP, a plane-wave PAW code, using AM05, a GGA functional, with spin. DFT starts from a learned potential's guess (PET-MAD or PET-OMat) where that lies near the starting structure, and from the starting structure too where the guess goes far. A few collinear magnetic orders are tried wherever a moment survives, and the relaxation keeps the starting symmetry unless such an order lowers it. All this is at 0 K, for perfectly ordered crystals, without zero-point energy, spin–orbit coupling, a Hubbard U or long-range dispersion forces. VASP gives the energies, forces and stresses, and our own optimiser moves the atoms and the cell, with the stress corrected for the finite cutoff."}, "notes": ["Its times may leave out other runs that it had begun."], "structure": {"relaxed_in": null, "starting_structure": "a measured one from the Crystallography Open Database", "before_relaxation": {"space_group": "Cmcm", "cell": {"a": 3.706, "b": 14.735, "c": 3.672}, "sites": [["Zr", "4c", 0, 0.1054, 0.25], ["Si", "4c", 0, 0.4478, 0.25], ["Si", "4c", 0, 0.7504, 0.25]]}}, "notes_on_the_results": {"notes": ["The electrons did not reach self-consistency."]}, "run_times": {"this_calculation": ["VASP, AM05 single point, with its SCF unconverged, 2 runs (6 atoms, 48 k-points, spin-polarised, light settings): 4.0 to 4.1 min each on 16 vCPUs (Intel Xeon).", "VASP, check of an input that wasn't run, unfinished: 2 s on 16 vCPUs (AMD EPYC).", "Together these used 2.2 vCPU-hours."]}}